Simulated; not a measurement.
{"property": "migration barrier of a dopant or an impurity", "host": "Y3Al5O12", "host_structure": "garnet", "guest": "In", "defect": "interstitial In", "charge": 3, "unpaired_electrons": 0, "choice_of_charge": "A rough first look in r²SCAN tried the charges +3 and +1. This one was taken as the lowest of those over part of the gap. It needn't be the stable one at a given Fermi level.", "definition": "The highest point of the lowest path that was found on which the guest can travel without end in at least one direction, counted from the defect's lowest form (a form is a relaxed local minimum), at a fixed charge and spin. As for diffusion in equilibrium, the path needn't pass through that form, though a guest that starts there has to get out of it first. The guest may take a host atom's site while that atom stays beside it (within 3.3 Å for the lowest form, unless the path has a lower one, and about 4.7 Å on the way, or 0.3 Å more in the larger cell). It leaves out the energy to form the defect, and any trapping at others.", "method": "Plane-wave PAW DFT in our DFT code, on the host's r²SCAN lattice, with the supercell fixed and all atoms free. Forms were relaxed from many starts and joined by climbing-image elastic bands, in r²SCAN at 420 eV, in 80 sites with one mean-value k-point. The search then went on from its low forms and hops in 320 sites with the Γ point. In all it took 255 relaxations and 192 bands in r²SCAN. r²SCAN's barrier is from single points on the deciding structures, at 520 eV with one mean-value k-point. HSE06's adds to each of those the change from r²SCAN to HSE06 in the 80-site cell, where both relaxed the forms and the bands. HSE06 had no search of its own. The barrier has no spin polarisation. Single points at 420 eV, with the searches' k-points, then tested the lowest form and the highest saddle against r²SCAN's triplet and, if that lay under 2.5 eV above, against a start with opposite spins. Warnings about magnetism can come from those. A charged cell has a uniform background, and no correction, which would nearly cancel in a barrier. There is no zero-point, thermal, spin–orbit or added dispersion term.", "known_errors": "Against measured barriers of interstitials, r²SCAN missed 13 in covalent semiconductors, mostly silicon, by 0.11 eV on average (at worst 0.75 too low); 5 of H, Li and He in TiO₂, SnO₂ and In₂O₃ by 0.42 eV on average (at worst 1.15 too low); and 10 loosely measured ones, most in nitrides, by 0.43 eV on average (at worst 1.15 too low). HSE06 did about as well. None was of a halogen or in HfO₂, ZrO₂ or Al₂O₃, and a measured barrier can include trapping or be along a harder direction. The search can miss a lower form or path. A second one, with other random starts and twice the effort, moved 3 of 97 barriers by over 0.1 eV. VASP, on the same structures, came within 0.02 eV of 18 r²SCAN barriers of closed-shell defects in hosts with a gap, on average, and 0.11 at worst.", "migration_barrier_eV": {"r2SCAN": 1.31, "HSE06": 1.33}, "r2SCAN_barrier_is_for_travel": "in all three dimensions", "directions": {"about": "These are r²SCAN's as relaxed, and those by extent count from form A. Directions and planes are in the conventional cell, and stand for their equivalents, which together may span more dimensions than one path does. All but the lowest had a lighter search, and so are upper bounds.", "r2SCAN_barriers_by_extent_of_travel_eV": {"in all three dimensions": 1.31}, "if_it_never_rests_on_a_host_site": {"r2SCAN_barrier_eV": 1.02, "from_a_form_whose_r2SCAN_energy_is_eV": 0.29, "which_is": "In between the sites, with a displaced Al atom 2.7 Å from it. Nearest to the guest are 5 O at 1.94 to 2.32 Å."}}, "path": {"about": "Structures and energies here are r²SCAN's as relaxed, before the final single points, and energies count from form A. A letter stands for all of a form's copies by symmetry, and a hop may be taken either way. Up to five of the lowest forms are listed, with those on the path. Other atoms than those named may lie well off their sites.", "forms": {"A": {"r2SCAN_energy_eV": 0.0, "is": "In on a site of Al, with a displaced Al atom 3.0 Å from it. Nearest to the guest are 6 O at 2.06 to 2.24 Å."}, "B": {"r2SCAN_energy_eV": 0.11, "is": "In on a site of Al, with a displaced Al atom 2.9 Å from it. Nearest to the guest are 6 O at 2.07 to 2.16 Å."}, "C": {"r2SCAN_energy_eV": 0.29, "is": "In between the sites, with a displaced Al atom 2.7 Å from it. Nearest to the guest are 5 O at 1.94 to 2.32 Å."}, "D": {"r2SCAN_energy_eV": 0.51, "is": "In 0.5 Å from a site of Al, with a displaced Al atom 2.6 Å from it. Nearest to the guest are 5 O at 1.99 to 2.23 Å."}, "E": {"r2SCAN_energy_eV": 0.52, "is": "In between the sites. Nearest to the guest are 2 O at 2.01 Å and 4 O at 2.23 to 2.24 Å."}, "F": {"r2SCAN_energy_eV": 0.87, "is": "In between the sites, with a displaced Al atom 2.9 Å from it. Nearest to the guest are 5 O at 1.94 to 2.30 Å."}, "G": {"r2SCAN_energy_eV": 0.88, "is": "In 1.0 Å from a site of Al, with a displaced Al atom 2.7 Å from it. Nearest to the guest are 2 O at 1.92 to 1.94 Å and 2 O at 2.21 to 2.24 Å."}}, "hops": [{"hop": 1, "between": ["C", "E"], "largest_moves": "Al by 1.0 Å and In by 0.6 Å", "r2SCAN_energies_along_it_eV": [0.29, 0.47, 0.72, 0.6, 0.52]}, {"hop": 2, "between": ["C", "G"], "largest_moves": "Al by 1.3 Å and In by 0.9 Å", "r2SCAN_energies_along_it_eV": [0.29, 0.62, 1.31, 0.97, 0.9, 0.88]}, {"hop": 3, "between": ["F", "G"], "largest_moves": "In by 0.9 Å", "r2SCAN_energies_along_it_eV": [0.87, 0.91, 0.95, 0.93, 0.88]}, {"hop": 4, "between": ["C", "F"], "largest_moves": "Al by 1.4 Å", "r2SCAN_energies_along_it_eV": [0.29, 0.78, 1.31, 1.02, 0.87], "is_the_highest": true}], "a_sequence_of_hops_that_repeats": [1, 1, 2, 3, 4, 2, 3, 4], "at_the_highest_saddle": "Nearest to the guest are 5 O at 1.94 to 2.32 Å.", "r2SCAN_top_of_the_lowest_path_found_that_passes_through_A_as_relaxed_eV": 1.94}, "r2SCAN_as_relaxed_by_sites_in_the_supercell_eV": {"80": 1.35, "320": 1.31, "80, for the larger cell's form and saddle": 1.27}, "structures": {"about": "The cells are the host's r²SCAN ones. The atoms are those within 4.5 Å of the guest, in Å from it, as r²SCAN relaxed them. The saddle needn't lie beside the lowest form.", "space_group": "Ia-3d (230)", "conventional_cell_ang": [[12.009, 0.0, 0.0], [0.0, 12.009, 0.0], [0.0, 0.0, 12.009]], "supercell_ang": [[12.009, 12.009, 0.0], [12.009, -12.009, 0.0], [-12.009, 0.0, -12.009]], "lowest_form": ["In 0.00 0.00 0.00", "O 0.28 0.70 -1.92", "O 1.88 0.33 0.84", "O 0.61 -1.99 -0.24", "O -0.79 1.92 0.43", "O -0.78 -0.65 1.89", "O -2.12 -0.51 -0.49", "Al -2.49 -1.13 1.28", "Al 1.46 -0.03 -3.02", "Al 3.01 1.49 0.10", "Y 3.01 -1.56 0.13", "Y -0.09 3.09 -1.44", "Al -0.08 -3.11 -1.42", "Y -1.53 0.07 -3.06", "Al -0.08 3.05 1.60", "Y 1.47 -0.04 3.14", "Y -3.11 1.65 0.08", "Y 0.01 -3.24 1.61", "O 2.32 2.58 -1.11", "Al -1.61 0.16 3.26", "O 2.54 -1.23 -2.30", "O -1.29 -2.46 -2.53", "O 1.12 2.37 2.70", "O -2.73 1.24 2.46", "O -2.39 -2.84 1.36", "Al -3.76 -1.15 -1.01", "O 4.17 0.33 -0.53", "O 0.30 -0.66 -4.18", "O -4.16 -0.50 0.73", "O 0.55 4.23 0.45", "O -3.42 1.27 -2.28", "O -1.32 2.43 -3.31", "O 1.12 -2.40 3.44", "O 3.32 -1.27 2.52", "O 2.36 -3.44 1.33", "O -0.69 -4.32 -0.30", "O -2.50 3.43 -1.14", "O -0.39 0.63 4.35", "O -2.75 -1.19 3.35"], "highest_saddle": ["In 0.00 0.00 0.00", "O -0.35 -1.89 -0.24", "O 1.69 1.00 0.34", "O -0.58 0.80 1.90", "O -2.02 0.63 -0.62", "O 0.03 -0.04 -2.32", "Al -1.09 1.30 -2.03", "O 0.04 2.41 -1.30", "Al 0.52 -0.21 2.80", "Al 0.40 -2.06 -1.99", "O 2.13 -1.30 -1.49", "Y 0.51 2.80 1.19", "Y 2.01 1.28 -1.99", "Al -2.66 1.20 1.17", "O 1.11 -1.73 2.39", "Y -2.66 -2.05 -0.42", "O -3.04 -0.63 1.45", "O -1.95 2.93 0.80", "Y 0.44 -3.45 1.09", "O -1.40 -2.56 -2.35", "Al 3.41 1.17 1.07", "Al 3.39 -1.87 -0.39", "O 2.71 0.56 2.83", "O -1.14 -1.28 3.63", "O -1.98 -3.15 1.52", "Al -2.49 -1.86 2.59", "O 0.81 -3.76 -1.36", "O 3.96 -0.65 0.77", "O 2.82 -3.13 0.72", "O -2.29 1.78 -3.15", "O 3.85 1.78 -0.70", "O 2.84 2.98 1.51", "O 0.77 2.52 3.54", "O 1.01 -2.22 -3.72"]}, "warnings_in_any_run_including_those_set_aside": {"cutoff_below_recommended": "The cutoff of 420 eV is below the recommended 500 eV.", "changed_orbitals": "An atom's p, d or f electrons moved to other orbitals or atoms between two SCF runs.", "neb_end_point": "The last end point is at least 0.003 eV higher than another geometry on the same side of the energy maximum, so the barrier from this end point is underestimated.", "lost_moment": "An atom or the cell lost its initial magnetic moment."}, "run_times": ["a first look at one charge, with several r²SCAN relaxations side by side, in our DFT code (81 atoms): 178 s on 16 vCPUs (AMD EPYC).", "a stretch of the search, which is many r²SCAN relaxations and elastic bands, in our DFT code, 4 runs (81 to 321 atoms): 3,215 to 6,226 s each on 16 vCPUs (AMD EPYC).", "r²SCAN single point, in our DFT code, 2 runs (81 atoms): 15 to 18 s each on 16 vCPUs (AMD EPYC).", "r²SCAN single point, at the higher cutoff and on the finer mesh, in our DFT code, 6 runs (321 atoms): 73 to 92 s each on 16 vCPUs (AMD EPYC).", "relaxations in r²SCAN and then in HSE06, in our DFT code, 2 runs (81 atoms): 57 to 61 s each on 16 vCPUs (AMD EPYC).", "elastic bands in r²SCAN and then in HSE06, with their ends' relaxations, in our DFT code, 4 runs (81 atoms): 196 to 232 s each on 16 vCPUs (AMD EPYC).", "HSE06 single point, in our DFT code (81 atoms): 35 s on 16 vCPUs (AMD EPYC).", "r²SCAN single points that test a closed shell against spin-polarised states, in our DFT code, 3 runs (81 to 321 atoms): 42 to 181 s each on 16 vCPUs (AMD EPYC)."]}